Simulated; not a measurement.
{"material": "β-Ga₂O₃/β-Al₀.₇₅In₀.₅Ga₀.₇₅O₃ on β-Al₀.₇₅In₀.₅Ga₀.₇₅O₃(010)", "family": "junctions of β-Ga₂O₃'s alloys", "design": {"substrate": "beta-Al0.75In0.5Ga0.75O3", "face": "010", "first": "beta-Ga2O3", "second": "beta-Al0.75In0.5Ga0.75O3"}, "junction": "β-Ga₂O₃/β-Al₀.₇₅In₀.₅Ga₀.₇₅O₃ on β-Al₀.₇₅In₀.₅Ga₀.₇₅O₃(010)", "structure": "β-gallia", "substrate": "β-Al₀.₇₅In₀.₅Ga₀.₇₅O₃", "face": "(010)", "method": {"program": "dft", "version": "0.2.0 for most permittivities and relaxations of superlattices", "settings": "PAW at 520 eV. Each layer is relaxed in r²SCAN as a strained bulk crystal. Its band edges are those of a dielectric-dependent hybrid, which is PBE0 with its share of exact exchange set once to the inverse of the layer's electronic permittivity in r²SCAN. r²SCAN adds the shifts from a finer k-mesh and from spin–orbit coupling. The potentials at the atoms of an r²SCAN superlattice line up the two layers, whose middles are held while the interfaces relax, and the barriers are the mean of its two interfaces'."}, "check_against_measurements": {"summary": "The barrier for electrons was compared with 10 measured junctions of β-(Al,Ga)₂O₃ on β-Ga₂O₃ (Bhuiyan et al., 2020, 2021 and 2023; Wakabayashi et al., 2018), each a valence offset from photoemission plus measured gaps, with up to 52% Al, which was rounded to eighths. Its mean error was 0.07 eV in a value and 0.12 eV in a change between two junctions, but nine of the ten come from one laboratory and are uncertain by 0.15 to 0.2 eV, and four are on (100), which isn't offered here since its calculated value depends by up to 0.2 eV on where the alloy's cell is cut. The barrier for holes, on which the type of alignment rests, failed its check, and the face's effect, alloys with In or more Al, other substrates and the gaps are unchecked.", "properties": {"barrier for electrons": {"bar": "met", "least_change_taken_as_resolved": "0.2 eV"}}, "failed": {"barrier for holes": "an error in a change of 0.133 eV, against a bar of 0.06 and 0.125 for predicting no change"}}, "warnings": "An alloy is one small ordered cell, the interfaces are undoped, and the atoms don't vibrate. Whether a layer could be grown, or would relax its strain, separate or take another structure, is untested.", "definitions": "The barrier for electrons is the second layer's conduction edge less the first's, and that for holes is the first's valence edge less the second's. Of the four methods, the last is the result, and the only one that the check against measurements speaks of. The substrate only sets the lattice in the plane. Strain is positive under tension, against a lattice that in an alloy is interpolated linearly between calculated ones.", "barriers_from_the_first_layer_into_the_second_eV": {"r²SCAN": {"electrons": 0.07, "holes": -0.11}, "HSE06": {"electrons": -0.002, "holes": -0.113}, "dielectric-dependent hybrid": {"electrons": 0.065, "holes": 0.02}, "that hybrid with spin–orbit coupling": {"electrons": 0.065, "holes": 0.021}}, "calculated_alignment": "between straddling and staggered, as one barrier is under 0.1 eV", "layers": [{"material": "β-Ga₂O₃", "is_an_ordered_model_of_an_alloy": false, "strains_along_the_cell_vectors_in_the_plane_percent": [0.59, 1.6], "principal_strains_in_the_plane_percent": [0.32, 2.24], "strain_along_the_growth_percent": -0.82, "mean_bonds_A": {"Ga–O": 2.008, "Ga–O in tetrahedra": 1.851}, "electronic_permittivity_r2scan": 3.8, "share_of_exact_exchange": 0.263, "orbitals_of_the_edges_r2scan": {"valence": {"O 2p": 0.985, "Ga 4p": 0.006, "Ga 3d": 0.007}, "conduction": {"O 2s": 0.313, "O 2p": 0.009, "Ga 4s": 0.662, "Ga 4p": 0.016}}, "gap_eV": {"r²SCAN": 2.876, "HSE06": 4.019, "dielectric-dependent hybrid": 4.866, "that hybrid with spin–orbit coupling": 4.866}, "structure_before_relaxing_A": {"symbols": ["O", "O", "O", "O", "O", "O", "O", "O", "O", "O", "O", "O", "Ga", "Ga", "Ga", "Ga", "Ga", "Ga", "Ga", "Ga"], "cell": [[5.843, 0.0, 0.0], [-2.785182, 12.134466, 0.0], [0.0, 0.0, 3.015961]], "positions": [[0.183175, 2.002187, 0.0], [2.807772, 2.099263, 0.0], [0.1202, 6.018695, 0.0], [2.937617, 6.115771, 0.0], [0.250045, 10.035203, 0.0], [2.874643, 10.132279, 0.0], [4.330208, 0.048538, 1.50798], [1.642636, 3.96797, 1.50798], [4.267234, 4.065046, 1.50798], [-1.209416, 8.06942, 1.50798], [1.415181, 8.166495, 1.50798], [-1.272391, 12.085928, 1.50798], [3.061336, 4.125718, 0.0], [-0.003518, 8.008747, 0.0], [1.389073, 1.941515, 1.50798], [1.668745, 10.192951, 1.50798], [4.394519, 1.092102, 0.0], [-1.336701, 11.042364, 0.0], [0.05589, 4.975131, 1.50798], [3.001927, 7.159335, 1.50798]]}, "structure_after_relaxing_A": {"symbols": ["O", "O", "O", "O", "O", "O", "O", "O", "O", "O", "O", "O", "Ga", "Ga", "Ga", "Ga", "Ga", "Ga", "Ga", "Ga"], "cell": [[5.843, 0.0, 0.0], [-2.785182, 12.134466, 0.0], [0.0, 0.0, 3.014116]], "positions": [[0.18099, 1.970762, 0.0], [2.820642, 2.111223, -0.0], [0.118287, 6.02848, 0.0], [2.93953, 6.105985, -0.0], [0.237175, 10.023243, 0.0], [2.876828, 10.163704, -0.0], [4.332121, 0.038752, 1.507058], [1.629766, 3.95601, 1.507058], [4.269419, 4.096471, 1.507058], [-1.211602, 8.037995, 1.507058], [1.428051, 8.178456, 1.507058], [-1.274304, 12.095713, 1.507058], [3.043526, 4.144857, 0.0], [0.014292, 7.989609, -0.0], [1.406883, 1.922376, 1.507058], [1.650934, 10.212089, 1.507058], [4.401121, 1.091081, -0.0], [-1.343304, 11.043385, 0.0], [0.049287, 4.976152, 1.507058], [3.00853, 7.158314, 1.507058]]}}, {"material": "β-Al₀.₇₅In₀.₅Ga₀.₇₅O₃", "is_an_ordered_model_of_an_alloy": true, "strains_along_the_cell_vectors_in_the_plane_percent": [0.0, 0.0], "principal_strains_in_the_plane_percent": [-0.0, -0.0], "strain_along_the_growth_percent": 0.17, "mean_bonds_A": {"In–O": 2.14, "Al–O": 1.977, "Al–O in tetrahedra": 1.801, "Ga–O in tetrahedra": 1.841}, "electronic_permittivity_r2scan": 3.53, "share_of_exact_exchange": 0.283, "orbitals_of_the_edges_r2scan": {"valence": {"O 2p": 0.987, "Ga 3d": 0.006}, "conduction": {"O 2s": 0.272, "O 2p": 0.107, "In 5s": 0.233, "In 5p": 0.015, "Al 3s": 0.092, "Al 3p": 0.006, "Ga 4s": 0.269, "Ga 4p": 0.006}}, "gap_eV": {"r²SCAN": 2.837, "HSE06": 3.904, "dielectric-dependent hybrid": 4.951, "that hybrid with spin–orbit coupling": 4.952}, "structure_before_relaxing_A": {"symbols": ["O", "O", "O", "O", "O", "O", "O", "O", "O", "O", "O", "O", "In", "In", "Al", "Al", "Al", "Ga", "Ga", "Ga"], "cell": [[5.843, 0.0, 0.0], [-2.785182, 12.134466, 0.0], [0.0, 0.0, 3.084]], "positions": [[0.183175, 2.002187, 0.0], [2.807772, 2.099263, 0.0], [0.1202, 6.018695, 0.0], [2.937617, 6.115771, 0.0], [0.250045, 10.035203, 0.0], [2.874643, 10.132279, 0.0], [4.330208, 0.048538, 1.542], [1.642636, 3.96797, 1.542], [4.267234, 4.065046, 1.542], [-1.209416, 8.06942, 1.542], [1.415181, 8.166495, 1.542], [-1.272391, 12.085928, 1.542], [3.061336, 4.125718, 0.0], [-0.003518, 8.008747, 0.0], [1.389073, 1.941515, 1.542], [1.668745, 10.192951, 1.542], [4.394519, 1.092102, 0.0], [-1.336701, 11.042364, 0.0], [0.05589, 4.975131, 1.542], [3.001927, 7.159335, 1.542]]}, "structure_after_relaxing_A": {"symbols": ["O", "O", "O", "O", "O", "O", "O", "O", "O", "O", "O", "O", "In", "In", "Al", "Al", "Al", "Ga", "Ga", "Ga"], "cell": [[5.843, 0.0, 0.0], [-2.785182, 12.134466, 0.0], [0.0, 0.0, 3.089326]], "positions": [[0.156553, 1.780875, 0.0], [2.770455, 1.880979, 0.0], [0.160656, 5.903106, -0.0], [2.922515, 6.222724, 0.0], [0.339888, 10.239268, -0.0], [2.839329, 10.331054, 0.0], [4.353177, 0.104143, 1.544663], [1.488646, 3.723002, 1.544663], [4.35966, 3.972477, 1.544663], [-1.295361, 8.178951, 1.544663], [1.567561, 8.394303, 1.544663], [-1.289846, 12.094337, 1.544663], [2.984596, 4.045215, 0.0], [0.086758, 8.065407, -0.0], [1.306694, 1.776516, 1.544663], [1.713307, 10.384238, 1.544663], [4.373622, 1.010525, 0.0], [-1.327691, 11.105363, -0.0], [0.054679, 4.89508, 1.544663], [3.012977, 7.237094, 1.544663]]}}], "superlattice": {"thicknesses_A": {"β-Al₀.₇₅In₀.₅Ga₀.₇₅O₃": 10.8, "β-Ga₂O₃": 10.5}, "atoms_held": [2, 5, 9, 12, 16, 19, 22, 25, 29, 32, 36, 39, 44, 47, 50, 53, 58, 61, 64, 67, 71, 74, 78, 81, 85, 88, 93, 96, 100, 103, 107, 110, 113, 116, 121, 124, 127, 130, 135, 138], "structure_before_relaxing_A": {"symbols": ["O", "O", "O", "O", "O", "O", "O", "O", "O", "O", "O", "O", "O", "O", "O", "O", "O", "O", "O", "O", "O", "O", "O", "O", "O", "O", "O", "O", "O", "O", "O", "O", "O", "O", "O", "O", "O", "O", "O", "O", "O", "O", "In", "In", "In", "In", "In", "In", "In", "Al", "Al", "Al", "Al", "Al", "Al", "Al", "Al", "Al", "Al", "Al", "Ga", "Ga", "Ga", "Ga", "Ga", "Ga", "Ga", "Ga", "Ga", "Ga", "O", "O", "O", "O", "O", "O", "O", "O", "O", "O", "O", "O", "O", "O", "O", "O", "O", "O", "O", "O", "O", "O", "O", "O", "O", "O", "O", "O", "O", "O", "O", "O", "O", "O", "O", "O", "O", "O", "O", "O", "O", "O", "Ga", "Ga", "Ga", "Ga", "Ga", "Ga", "Ga", "Ga", "Ga", "Ga", "Ga", "Ga", "Ga", "Ga", "Ga", "Ga", "Ga", "Ga", "Ga", "Ga", "Ga", "Ga", "Ga", "Ga", "Ga", "Ga", "Ga", "Ga"], "cell": [[5.843, 0.0, 0.0], [-2.785182, 12.134466, 0.0], [0.0, 0.0, 21.362047]], "positions": [[0.156553, 1.780875, 0.0], [0.156553, 1.780875, 3.089326], [0.156553, 1.780875, 6.178652], [0.156553, 1.780875, 9.267978], [2.770455, 1.880979, 3.089326], [2.770455, 1.880979, 6.178652], [2.770455, 1.880979, 9.267978], [0.160656, 5.903106, 0.0], [0.160656, 5.903106, 3.089326], [0.160656, 5.903106, 6.178652], [0.160656, 5.903106, 9.267978], [2.922515, 6.222724, 3.089326], [2.922515, 6.222724, 6.178652], [2.922515, 6.222724, 9.267978], [0.339888, 10.239268, 0.0], [0.339888, 10.239268, 3.089326], [0.339888, 10.239268, 6.178652], [0.339888, 10.239268, 9.267978], [2.839329, 10.331054, 3.089326], [2.839329, 10.331054, 6.178652], [2.839329, 10.331054, 9.267978], [4.353177, 0.104143, 1.544663], [4.353177, 0.104143, 4.633989], [4.353177, 0.104143, 7.723315], [1.488646, 3.723002, 1.544663], [1.488646, 3.723002, 4.633989], [1.488646, 3.723002, 7.723315], [1.488646, 3.723002, 10.812641], [4.35966, 3.972477, 1.544663], [4.35966, 3.972477, 4.633989], [4.35966, 3.972477, 7.723315], [-1.295361, 8.178951, 1.544663], [-1.295361, 8.178951, 4.633989], [-1.295361, 8.178951, 7.723315], [-1.295361, 8.178951, 10.812641], [1.567561, 8.394303, 1.544663], [1.567561, 8.394303, 4.633989], [1.567561, 8.394303, 7.723315], [-1.289846, 12.094337, 1.544663], [-1.289846, 12.094337, 4.633989], [-1.289846, 12.094337, 7.723315], [-1.289846, 12.094337, 10.812641], [2.984596, 4.045215, 0.0], [2.984596, 4.045215, 3.089326], [2.984596, 4.045215, 6.178652], [2.984596, 4.045215, 9.267978], [0.086758, 8.065407, 3.089326], [0.086758, 8.065407, 6.178652], [0.086758, 8.065407, 9.267978], [1.306694, 1.776516, 1.544663], [1.306694, 1.776516, 4.633989], [1.306694, 1.776516, 7.723315], [1.713307, 10.384238, 1.544663], [1.713307, 10.384238, 4.633989], [1.713307, 10.384238, 7.723315], [1.713307, 10.384238, 10.812641], [4.373622, 1.010525, 0.0], [4.373622, 1.010525, 3.089326], [4.373622, 1.010525, 6.178652], [4.373622, 1.010525, 9.267978], [-1.327691, 11.105363, 3.089326], [-1.327691, 11.105363, 6.178652], [-1.327691, 11.105363, 9.267978], [0.054679, 4.89508, 1.544663], [0.054679, 4.89508, 4.633989], [0.054679, 4.89508, 7.723315], [3.012977, 7.237094, 1.544663], [3.012977, 7.237094, 4.633989], [3.012977, 7.237094, 7.723315], [3.012977, 7.237094, 10.812641], [0.18099, 1.970762, 12.319699], [0.18099, 1.970762, 15.333815], [0.18099, 1.970762, 18.347931], [2.820642, 2.111223, 12.319699], [2.820642, 2.111223, 15.333815], [2.820642, 2.111223, 18.347931], [2.820642, 2.111223, 0.0], [0.118287, 6.02848, 12.319699], [0.118287, 6.02848, 15.333815], [0.118287, 6.02848, 18.347931], [2.93953, 6.105985, 12.319699], [2.93953, 6.105985, 15.333815], [2.93953, 6.105985, 18.347931], [2.93953, 6.105985, 0.0], [0.237175, 10.023243, 12.319699], [0.237175, 10.023243, 15.333815], [0.237175, 10.023243, 18.347931], [2.876828, 10.163704, 12.319699], [2.876828, 10.163704, 15.333815], [2.876828, 10.163704, 18.347931], [2.876828, 10.163704, 0.0], [4.332121, 0.038752, 10.812641], [4.332121, 0.038752, 13.826757], [4.332121, 0.038752, 16.840873], [4.332121, 0.038752, 19.854989], [1.629766, 3.95601, 13.826757], [1.629766, 3.95601, 16.840873], [1.629766, 3.95601, 19.854989], [4.269419, 4.096471, 10.812641], [4.269419, 4.096471, 13.826757], [4.269419, 4.096471, 16.840873], [4.269419, 4.096471, 19.854989], [-1.211602, 8.037995, 13.826757], [-1.211602, 8.037995, 16.840873], [-1.211602, 8.037995, 19.854989], [1.428051, 8.178456, 10.812641], [1.428051, 8.178456, 13.826757], [1.428051, 8.178456, 16.840873], [1.428051, 8.178456, 19.854989], [-1.274304, 12.095713, 13.826757], [-1.274304, 12.095713, 16.840873], [-1.274304, 12.095713, 19.854989], [3.043526, 4.144857, 12.319699], [3.043526, 4.144857, 15.333815], [3.043526, 4.144857, 18.347931], [0.014292, 7.989609, 12.319699], [0.014292, 7.989609, 15.333815], [0.014292, 7.989609, 18.347931], [0.014292, 7.989609, 0.0], [1.406883, 1.922376, 10.812641], [1.406883, 1.922376, 13.826757], [1.406883, 1.922376, 16.840873], [1.406883, 1.922376, 19.854989], [1.650934, 10.212089, 13.826757], [1.650934, 10.212089, 16.840873], [1.650934, 10.212089, 19.854989], [4.401121, 1.091081, 12.319699], [4.401121, 1.091081, 15.333815], [4.401121, 1.091081, 18.347931], [-1.343304, 11.043385, 12.319699], [-1.343304, 11.043385, 15.333815], [-1.343304, 11.043385, 18.347931], [-1.343304, 11.043385, 0.0], [0.049287, 4.976152, 10.812641], [0.049287, 4.976152, 13.826757], [0.049287, 4.976152, 16.840873], [0.049287, 4.976152, 19.854989], [3.00853, 7.158314, 13.826757], [3.00853, 7.158314, 16.840873], [3.00853, 7.158314, 19.854989]]}, "structure_after_relaxing_A": {"symbols": ["O", "O", "O", "O", "O", "O", "O", "O", "O", "O", "O", "O", "O", "O", "O", "O", "O", "O", "O", "O", "O", "O", "O", "O", "O", "O", "O", "O", "O", "O", "O", "O", "O", "O", "O", "O", "O", "O", "O", "O", "O", "O", "In", "In", "In", "In", "In", "In", "In", "Al", "Al", "Al", "Al", "Al", "Al", "Al", "Al", "Al", "Al", "Al", "Ga", "Ga", "Ga", "Ga", "Ga", "Ga", "Ga", "Ga", "Ga", "Ga", "O", "O", "O", "O", "O", "O", "O", "O", "O", "O", "O", "O", "O", "O", "O", "O", "O", "O", "O", "O", "O", "O", "O", "O", "O", "O", "O", "O", "O", "O", "O", "O", "O", "O", "O", "O", "O", "O", "O", "O", "O", "O", "Ga", "Ga", "Ga", "Ga", "Ga", "Ga", "Ga", "Ga", "Ga", "Ga", "Ga", "Ga", "Ga", "Ga", "Ga", "Ga", "Ga", "Ga", "Ga", "Ga", "Ga", "Ga", "Ga", "Ga", "Ga", "Ga", "Ga", "Ga"], "cell": [[5.843, 0.0, 0.0], [-2.785182, 12.134466, 0.0], [0.0, 0.0, 21.362047]], "positions": [[0.135998, 1.832419, 0.103057], [0.154928, 1.78386, 3.107154], [0.156553, 1.780875, 6.178652], [0.12925, 1.828916, 9.192488], [2.770257, 1.898216, 3.086075], [2.770455, 1.880979, 6.178652], [2.79333, 1.921478, 9.227704], [0.15506, 6.035537, 0.024916], [0.187853, 5.910785, 3.108109], [0.160656, 5.903106, 6.178652], [0.133073, 5.876865, 9.263727], [2.964821, 6.264203, 3.068684], [2.922515, 6.222724, 6.178652], [2.934706, 6.260648, 9.266873], [0.270531, 10.091171, 0.071841], [0.333501, 10.222854, 3.09575], [0.339888, 10.239268, 6.178652], [0.327762, 10.196385, 9.262178], [2.842844, 10.290557, 3.099418], [2.839329, 10.331054, 6.178652], [2.839057, 10.270779, 9.243732], [4.338182, 0.066904, 1.583353], [4.353177, 0.104143, 4.633989], [4.347169, 0.081087, 7.705428], [1.509959, 3.768848, 1.541093], [1.488646, 3.723002, 4.633989], [1.51008, 3.735282, 7.733504], [1.568801, 3.87444, 10.891305], [4.396055, 4.008703, 1.537379], [4.35966, 3.972477, 4.633989], [4.352115, 3.976103, 7.738142], [-1.208842, 8.13087, 1.406053], [-1.295361, 8.178951, 4.633989], [-1.28907, 8.185091, 7.739449], [-1.248709, 8.103258, 10.950524], [1.508233, 8.343347, 1.472394], [1.567561, 8.394303, 4.633989], [1.547954, 8.382356, 7.732869], [-1.285525, 12.103304, 1.559597], [-1.289846, 12.094337, 4.633989], [-1.28923, 12.09894, 7.726348], [-1.274159, 12.075073, 10.791567], [3.040177, 4.092384, -0.029725], [2.99799, 4.087165, 3.073482], [2.984596, 4.045215, 6.178652], [3.019329, 4.104498, 9.320408], [0.071599, 8.048204, 3.055499], [0.086758, 8.065407, 6.178652], [0.058902, 8.017132, 9.317798], [1.33233, 1.809632, 1.597808], [1.306694, 1.776516, 4.633989], [1.3255, 1.796453, 7.691722], [1.67201, 10.324076, 1.586666], [1.713307, 10.384238, 4.633989], [1.702142, 10.351384, 7.707455], [1.670062, 10.303035, 10.754449], [4.378307, 1.021907, 0.085696], [4.37052, 1.017015, 3.101758], [4.373622, 1.010525, 6.178652], [4.371228, 1.012876, 9.217596], [-1.33606, 11.098641, 3.094238], [-1.327691, 11.105363, 6.178652], [-1.338891, 11.076355, 9.248944], [0.08327, 4.961047, 1.528191], [0.054679, 4.89508, 4.633989], [0.060292, 4.882435, 7.717555], [3.028621, 7.28198, 1.514351], [3.012977, 7.237094, 4.633989], [3.011141, 7.252559, 7.717084], [3.006452, 7.2105, 10.853702], [0.174332, 1.912372, 12.295961], [0.18099, 1.970762, 15.333815], [0.181463, 1.913665, 18.358951], [2.810835, 2.079798, 12.328584], [2.820642, 2.111223, 15.333815], [2.811102, 2.094297, 18.352182], [2.795618, 1.924702, 0.073429], [0.139248, 6.064437, 12.319309], [0.118287, 6.02848, 15.333815], [0.147252, 6.068538, 18.328005], [2.926473, 6.08823, 12.313898], [2.93953, 6.105985, 15.333815], [2.944726, 6.119046, 18.366541], [2.946929, 6.219362, 0.027854], [0.261823, 10.073414, 12.274456], [0.237175, 10.023243, 15.333815], [0.242611, 10.041253, 18.353088], [2.831573, 10.249709, 12.241586], [2.876828, 10.163704, 15.333815], [2.863094, 10.180071, 18.374424], [2.843627, 10.252756, 0.106907], [4.341678, 0.051319, 10.719255], [4.326051, 0.047365, 13.817439], [4.332121, 0.038752, 16.840873], [4.334987, 0.082855, 19.939091], [1.622999, 3.950438, 13.833145], [1.629766, 3.95601, 16.840873], [1.564936, 3.900443, 19.778223], [4.318311, 4.039392, 10.958639], [4.278564, 4.103315, 13.854392], [4.269419, 4.096471, 16.840873], [4.352224, 4.072438, 19.711499], [-1.217949, 8.053964, 13.846811], [-1.211602, 8.037995, 16.840873], [-1.184411, 8.075289, 19.841762], [1.504074, 8.311276, 10.889454], [1.43944, 8.196169, 13.828352], [1.428051, 8.178456, 16.840873], [1.442246, 8.227722, 19.86834], [-1.281219, 12.07692, 13.820511], [-1.274304, 12.095713, 16.840873], [-1.281755, 12.056456, 19.872304], [3.032089, 4.095486, 12.381197], [3.043526, 4.144857, 15.333815], [3.035601, 4.121727, 18.307859], [0.039292, 8.0475, 12.371974], [0.014292, 7.989609, 15.333815], [0.026742, 8.024932, 18.331831], [0.059665, 8.057812, -0.032693], [1.342104, 1.8489, 10.744185], [1.397465, 1.892658, 13.808641], [1.406883, 1.922376, 16.840873], [1.34082, 1.851956, 19.908751], [1.66246, 10.243034, 13.803737], [1.650934, 10.212089, 16.840873], [1.663045, 10.271528, 19.908381], [4.382518, 1.058419, 12.271337], [4.401121, 1.091081, 15.333815], [4.383269, 1.073358, 18.375978], [-1.349145, 11.038352, 12.300646], [-1.343304, 11.043385, 15.333815], [-1.34786, 11.043085, 18.34754], [-1.342059, 11.054836, 0.053523], [0.049015, 4.948789, 10.859089], [0.052354, 4.989048, 13.821454], [0.049287, 4.976152, 16.840873], [0.066843, 5.02386, 19.829907], [3.012401, 7.149902, 13.821461], [3.00853, 7.158314, 16.840873], [3.027872, 7.215386, 19.848779]]}}, "run_times": ["r²SCAN relaxation of a strained layer in the DFT code, 2 runs (20 atoms): 32 to 48 s each on 16 vCPUs (AMD EPYC).", "r²SCAN bands and permittivity of a strained layer in the DFT code, 2 runs (20 atoms): 87 to 199 s each on 16 vCPUs (AMD EPYC, Intel Xeon).", "r²SCAN, HSE06, dielectric-dependent hybrid and spin–orbit levels of a strained layer in the DFT code, 2 runs (20 atoms): 113 to 121 s each on 16 vCPUs (AMD EPYC).", "r²SCAN relaxation of the superlattice (140 atoms): 199 s on 16 vCPUs (Intel Xeon)."]}